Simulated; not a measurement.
{"formula": "Sc3CuAl3Sn2", "space_group": "P-62m", "property": "plasma frequency and Fermi velocity", "method": {"name": "r²SCAN", "program": "The DFT code and BoltzTraP2 26.3.1", "known_error": "In our tests on 28 metals, its plasma frequencies missed the measured ones by 13% in the median and were mostly too high, most of all in the magnets Fe and FeSn, at 1.7 and 2.6 times the measured."}, "notes": ["BoltzTraP2 interpolated the bands from 252 irreducible k-points. The sums over the Fermi surface are at 300 K, without spin–orbit coupling. The plasma frequency is Drude's, unscreened. All electrons are taken to have one mean free path λ, which isn't calculated. Correlations that make electrons heavier are left out."], "values": {"plasma_frequency_eV": 3.69, "rms_fermi_velocity_1e5_m_per_s": 4.67, "resistivity_times_mean_free_path_1e-16_ohm_m2": 17.6, "lowest_plasma_frequency_eV": 3.26, "highest_plasma_frequency_eV": 3.88, "resistivity_times_mean_free_path_along_best_axis_1e-16_ohm_m2": 16.1, "resistivity_times_mean_free_path_along_worst_axis_1e-16_ohm_m2": 21.8}, "structure": {"cell": {"a": 7.052, "c": 4.042}, "sites": [["Sc", "3f", 0.3841, 0, 0], ["Cu", "1a", 0, 0, 0], ["Al", "3g", 0.7743, 0, 0.5], ["Sn", "2d", "1/3", "2/3", 0.5]], "relaxed_in": "r²SCAN", "starting_structure": "a calculated one from the Alexandria database"}, "ground_state": {"method": "r²SCAN", "program": "dft", "energy_above_hull_meV_per_atom": 41, "magnetic_order": "none"}, "notes_on_the_results": {"notes": ["The plasma frequency is 3.88 eV in the ab plane and 3.26 along c, with a root mean square of 3.69. On their own k-mesh, these sums have 0.46 states per eV and atom at the Fermi level.", "The resistivity times λ is 16.1 × 10⁻¹⁶ Ω m² in the ab plane and 21.8 along c, with a harmonic mean of 17.6."]}, "run_times": {"this_property": ["r²SCAN single point with band energies (9 atoms, 360 k-points, bands at 56 k-points): 16 s on 4 vCPUs (AMD EPYC).", "r²SCAN single point with band energies, 4 runs (9 atoms, 360 k-points): from 9 s (bands at 126 k-points) to 14 s (bands at 320 k-points) on 16 vCPUs (AMD EPYC), summing to 47 s.", "BoltzTraP2, band interpolation and Boltzmann transport, 3 runs (9 atoms, 4 bands): from 3 s (56 irreducible k-points) to 4 s (252 irreducible k-points) on 4 vCPUs (AMD EPYC), summing to 10 s.", "Together these used 14 vCPU-minutes."]}}